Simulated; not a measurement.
{"formula": "NH4Cl", "space_group": "P-43m", "property": "relaxed structure and ground state", "method": {"name": "LAK", "program": "VASP 6.6.1", "in_general": "The crystal is relaxed with density functional theory in VASP, a plane-wave PAW code, using LAK, a meta-GGA functional, with spin. DFT starts from a learned potential's guess (PET-MAD or PET-OMat) where that lies near the starting structure, and from the starting structure too where the guess goes far. A few collinear magnetic orders are tried wherever a moment survives, and the relaxation keeps the starting symmetry unless such an order lowers it. All this is at 0 K, for perfectly ordered crystals, without zero-point energy, spin–orbit coupling, a Hubbard U or long-range dispersion forces. VASP gives the energies, forces and stresses, and our own optimiser moves the atoms and the cell, with the stress corrected for the finite cutoff.", "caveats": ["At room temperature it is cubic, with its NH₄ ions in two orientations at random. This is the cubic form that it takes when cold, in which they all have the same."]}, "values": {"volume_Å3_per_atom": 9.34, "density_g_per_cm3": 1.58, "formation_energy_eV_per_atom": -0.709, "band_gap_eV": 5.77, "least_direct_gap_eV": 5.77, "magnetic_order": "none"}, "structure": {"cell": {"a": 3.827}, "sites": [["N", "1a", 0, 0, 0], ["H", "4e", 0.1558, 0.1558, 0.1558], ["Cl", "1b", 0.5, 0.5, 0.5]], "relaxed_in": "LAK", "starting_structure": "a calculated one from the Materials Project", "before_relaxation": {"space_group": "P-43m", "cell": {"a": 3.809}, "sites": [["N", "1a", 0, 0, 0], ["H", "4e", 0.1567, 0.1567, 0.1567], ["Cl", "1b", 0.5, 0.5, 0.5]]}}, "notes_on_the_results": {"notes": ["Relaxed NH₄Cl: space group P-43m, 6 atoms in the primitive cell, 9.34 Å³ per atom, 1.58 g/cm³", "Neighbours: N has 4 H at 1.03 Å. H has 1 N at 1.03 Å, and faces 1 Cl at 2.28 Å (N–H···Cl 180°). Cl has 4 H at 2.28 Å.", "The strongest bonds, judged by their lengths, form separate NH₄ groups and single Cl atoms, and the shortest contact between those is H–Cl at 2.28 Å. Between atoms other than H it is N–Cl at 3.31 Å.", "Formation energy: −0.709 eV per atom, from N₂ molecules, H₂ molecules and Cl₂ molecules.", "Magnetism: no moments survive from a start with parallel spins.", "Band gap (LAK): 5.77 eV, direct, at Γ."]}, "run_times": {"this_calculation": ["VASP, LAK single point (6 atoms, 5×5×5 k-mesh, spin-polarised, light settings): 27 s on 4 vCPUs (Intel Xeon).", "The learned potential PET-OMat, finite-difference Hessian to precondition DFT's relaxation, 2 runs (6 atoms): 6 to 12 s each on 4 vCPUs.", "VASP, LAK relaxation, 2 runs (6 atoms, 3 steps): 39 s (5×5×5 k-mesh) and 60 s (500 k-points) on 4 vCPUs (Intel Xeon).", "VASP, LAK single point with band energies (6 atoms, 256 k-points, bands at 80 k-points): 67 s on 4 vCPUs (Intel Xeon).", "Together these used 14 vCPU-minutes."]}}